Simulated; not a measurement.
{"formula": "Cu2SnCl6", "space_group": "R-3", "property": "one free layer's structure and bands, and the energy to peel it off the crystal", "method": {"name": "r²SCAN+rVV10, with HSE06 for the gap that is marked so", "program": "dft", "known_error": "In our tests its exfoliation energies lay within the wide scatter of measurements for three crystals and 35% under the one measurement for a fourth, the gaps of 11 monolayers were on average a fifth narrower than tunnelling spectra give on a substrate (which itself narrows them), and the ionisation energies of three dichalcogenides were within 0.15 eV of the usual values on a substrate, so that with the narrow gaps their affinities came out 0.4 to 0.6 eV too large, while wide-gap BN's ionisation energy was 1.5 eV too small. Those tests were all without HSE06."}, "notes": ["The layer's other figures leave out spin–orbit coupling.", "The shortest contact between the crystal's layers is Cl–Cl.", "The layer was relaxed with about 14 Å of vacuum between its images, keeping its symmetry, and wasn't tested for distortions or unstable vibrations. Its cell is converged to about 0.3% by its stress, with any steps made between relaxations in fixed cells.", "The space group and the ground state are the bulk crystal's, as are the sizes of the errors in the later notes, though their warnings about the method hold for the layer too.", "The remaining notes are on the crystal's structure and ground state.", "r²SCAN+rVV10 puts Cu's and Ag's filled d levels too high, so such a compound's gap is typically 1 to 2 eV too narrow, and can close."], "caution": "Some of these results are doubtful; see the notes after them.", "structure": {"free_layer": {"layer_group_in_its_standard_setting": "p-3", "cell": {"a": 6.335, "b": 6.335, "gamma": 120.0}, "columns": ["element", "x", "y", "height_Å"], "atoms": [["Cu", 0.3333, 0.6667, -1.15], ["Cu", 0.6667, 0.3333, 1.15], ["Sn", 0.0, 0.0, 0.0], ["Cl", 0.3256, 0.0109, -1.43], ["Cl", 0.6853, 0.6744, -1.43], ["Cl", 0.9891, 0.3147, -1.43], ["Cl", 0.0109, 0.6853, 1.43], ["Cl", 0.3147, 0.3256, 1.43], ["Cl", 0.6744, 0.9891, 1.43]], "relaxed_in": "r²SCAN+rVV10"}, "bulk_crystal": {"cell": {"a": 6.309, "c": 17.555}, "sites": [["Cu", "6c", 0, 0, 0.2583], ["Sn", "3a", 0, 0, 0], ["Cl", "18f", -0.0159, 0.3127, 0.9182]], "relaxed_in": "r²SCAN+rVV10", "starting_structure": "a calculated one, made by putting other elements into a structure from the Materials Project or the Crystallography Open Database and relaxing it with the learned potential PET-OMat"}}, "values": {"exfoliation_energy_meV_per_Å2": 16.3, "exfoliation_energy_meV_per_atom": 62, "layer_band_gap_eV": 1.05, "layer_gap_is_direct": true, "layer_valence_top_at": "Γ", "layer_conduction_bottom_at": "Γ", "layer_band_gap_hse06_eV": 2.21, "layer_band_gap_with_spin_orbit_eV": 0.98, "layer_ionisation_energy_eV": 6.01, "layer_electron_affinity_eV": 4.96, "layer_magnetic_order": "none", "layer_thickness_between_outermost_nuclei_Å": 2.86, "layer_strain_when_freed_percent": 0.4, "layer_spacing_in_the_crystal_Å": 5.85, "shortest_contact_between_layers_Å": 3.63}, "ground_state": {"method": "r²SCAN+rVV10", "program": "dft", "energy_above_hull_meV_per_atom": 0, "magnetic_order": "none"}, "notes_on_the_results": {"notes": ["Where the edges lie is less sure than the gap, since other valleys may come close.", "In HSE06, by the DFT code, at the same positions and without spin–orbit coupling, the layer's gap is 2.21 eV, direct or nearly so. The crystal's gap in HSE06 is 2.06 eV.", "In the DFT code's r²SCAN+rVV10, the layer's gap is 0.98 eV with spin–orbit coupling and 1.05 eV without."]}, "run_times": {"this_property": ["r²SCAN+rVV10 single point, 9 runs (9 atoms): from 11 s (16 k-points, cell with vacuum) to 28 s (175 k-points) on 4 vCPUs, summing to 2.7 min.", "r²SCAN+rVV10 single point (9 atoms, 175 k-points): 8 s on 16 vCPUs (AMD EPYC).", "r²SCAN+rVV10 relaxation in a fixed cell, 3 runs (9 atoms, 25 k-points, cell with vacuum): from 7 s to 9 s (both of those: 4 steps) on 16 vCPUs (AMD EPYC), summing to 24 s.", "r²SCAN+rVV10 single point with band energies, 4 runs (9 atoms, 16 k-points, cell with vacuum): from 13 s (bands at 6 k-points) to 19 s (bands at 20 k-points) on 4 vCPUs (AMD EPYC), summing to 64 s.", "HSE06 single point with band energies (9 atoms, 36 k-points, bands at 3 k-points, cell with vacuum): 17 s on 32 vCPUs (AMD EPYC).", "HSE06 single point (9 atoms, 98 k-points): 12 s on 16 vCPUs (AMD EPYC).", "r²SCAN+rVV10+SOC single point with band energies (9 atoms, 9 k-points, bands at 7 k-points, cell with vacuum): 9 s on 16 vCPUs (AMD EPYC).", "Together these used 38 vCPU-minutes."]}}